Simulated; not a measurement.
{"formula": "CoNiZn2", "space_group": "Cmmm", "property": "magnetic ground state among collinear orders", "method": {"name": "r²SCAN", "program": "dft", "known_error": "On metals of V to Ni other than oxides and halides in our tests, it told rightly whether a magnet has a net moment or is an antiferromagnet in 82 of 96, made strong magnets' net moments 14% too large on average, and gave moments to 13 of 22 that have no magnetic order. Its competing phases and elements may have used any of our builds. Put on one zero, their energies agreed within 0.13 meV per atom in nine of ten, but about one magnetic run in fifty ended in another state."}, "notes": ["The moments are spins alone, and a site's is that within a sphere whose radius is about 0.4 of its atom's shortest bond.", "Moments that are too large can reverse the polarisation's sign, as they do in iron.", "r²SCAN puts the magnetic metals Cr, Fe and Co too low in energy beside many of their compounds, so one that has been made can seem unstable, most of all where that element is among its competing phases.", "In our tests r²SCAN made most magnetic metals' net moments too large, a few by over half. A weak moment can be several times too large, and even a large one may not be real."], "caution": "Some of these results are doubtful; see the notes after them.", "structure": {"cell": {"a": 5.248, "b": 7.004, "c": 2.559}, "sites": [["Co", "2a", 0, 0, 0], ["Ni", "2b", 0.5, 0, 0], ["Zn", "4f", 0.25, 0.25, 0.5]], "relaxed_in": "r²SCAN", "starting_structure": "a calculated one from the Alexandria database"}, "values": {"magnetic_order": "ferromagnetic", "kind_of_order_is_decided_in_this_method": true, "net_moment_μB_per_formula_unit": 1.22, "magnetisation_T": 0.3, "site_moments_μB": {"Co": 1.53, "Ni": -0.16}, "spin_polarisation_at_fermi_level_percent": -8, "list_of_orders": [{"order": "parallel spins", "energy_meV_per_magnetic_atom": 0}, {"order": "spins opposed in none of the Co–Co pairs at 2.56 Å and 1/4 at 4.37 Å", "energy_meV_per_magnetic_atom": 7.4}, {"order": "spins opposed in none of the Co–Co pairs at 2.56 Å and half at 4.37 Å", "energy_meV_per_magnetic_atom": 27}, {"order": "spins opposed in none of the Co–Co pairs at 2.56 Å and all at 4.37 Å", "energy_meV_per_magnetic_atom": 42}, {"order": "spins opposed in all of the Co–Co pairs at 2.56 Å and all at 4.37 Å", "energy_meV_per_magnetic_atom": 97}]}, "ground_state": {"method": "r²SCAN", "program": "dft", "energy_above_hull_meV_per_atom": 76}, "notes_on_the_results": {"notes": ["By their coarse meshes of k-points, the list's energies can be several meV off.", "The polarisation is averaged over about 0.1 eV, and is negative since it favours the minority spin.", "Another structure of this formula, one built by analogy with a form of NiRhZn₂, in space group Fm-3m, lies 6 meV per atom below the crystal.", "This is the lowest state found from 11 collinear starts. The list's distances and energies, per Co, are from rougher runs with fewer k-points, on the structure relaxed from parallel spins. With the two compared states relaxed and with the full k-points, the best other state lies 5.7 meV per Co higher. The best other state turns over less often than the simplest orders do, as with two layers up and two down, or unevenly, as with one spin in four. Against parallel spins, the lowest of the simplest lies at +24 meV per Co with the full k-points. The list leaves out further states, from +72 up."]}}